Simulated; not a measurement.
{"formula": "Ru2VGa", "space_group": "Fm-3m", "property": "surface energy and work function", "of": {"face": "(1 1 0)", "termination": "Ru2VGa, with Ru2VGa at 2.11 Å beneath it as cut"}, "method": {"name": "r²SCAN on a slab", "program": "dft", "known_error": "In our r²SCAN tests, work functions were 0.2 eV too low on average and up to 0.7 (37 faces of 16 crystals), and five elements' mean surface energies within 21% of measurement; compounds' are untested."}, "notes": ["The surface stress is rough: in our test on one face of a metal, it went from 0.8 to 1.9 N/m with the mesh and the thickness.", "The cut breaks 15.9 Ru–Ga (2.59 Å), 15.9 Ru–Ru (2.99 Å), 15.9 Ru–V (2.59 Å) and 15.9 V–Ga (2.99 Å) bonds per nm², for the two new faces together.", "The slab is bare and stoichiometric. A learned potential (PET-OMat) chose its cut and starting positions, from which r²SCAN relaxed it. A reconstruction may have been missed, and no other thickness was tried."], "values": {"surface_energy_J_per_m2": 2.64, "work_function_eV": 4.66, "tensile_surface_stress_averaged_over_directions_N_per_m": 3.3, "outer_atoms_move_out_from_slab_middle_A": {"Ru": -0.09, "V": -0.16, "Ga": 0.26}}, "structure": {"cell": {"a": 5.973}, "sites": [["Ru", "8c", 0.25, 0.25, 0.25], ["V", "4a", 0, 0, 0], ["Ga", "4b", 0.5, 0.5, 0.5]], "relaxed_in": "r²SCAN", "starting_structure": "a calculated one from the Materials Cloud three-dimensional crystals database, as copied in the data set Massive Atomic Diversity", "slab": {"atoms": 28, "thickness_A": 14.8, "surface_cell": {"a": 4.22, "b": 5.97, "gamma": 90.0}}}, "ground_state": {"method": "r²SCAN", "program": "dft", "energy_above_hull_meV_per_atom": 0, "magnetic_order": "none"}, "run_times": {"this_property": ["The learned potential PET-OMat, first guess at the structure, which DFT may not use (4 atoms): 9 s on 4 vCPUs (AMD EPYC).", "The learned potential PET-OMat, screening and relaxations of candidate slabs, 3 runs (at most 112 atoms): from 24 s (1 face) to 49 s (7 faces) on 16 vCPUs, summing to 1.8 min.", "r²SCAN relaxation in a fixed cell, 6 runs (cell with vacuum): from 16 s (20 atoms, 81 k-points, 4 steps) to 1.7 min (40 atoms, 45 k-points, 7 steps) on 16 vCPUs (AMD EPYC), summing to 4.7 min.", "r²SCAN single point, 7 runs: from 19 s (20 atoms, 169 k-points, cell with vacuum) to 2.1 min (40 atoms, 104 k-points, cell with vacuum) on 16 vCPUs (AMD EPYC), summing to 6.2 min.", "r²SCAN single point, 4 runs: from 34 s (4 atoms, 3,211 k-points) to 73 s (4 atoms, 4,030 k-points) on 4 vCPUs (AMD EPYC), summing to 3.5 min.", "Together these used 3.6 vCPU-hours.", "These runs were for 6 cuts of its faces together."]}}